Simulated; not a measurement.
{"material": "amorphous La₀.₇Be₀.₃O₁.₃₅ on SiGe", "family": "amorphous insulators on silicon, germanium and other cubic channels", "design": {"channel": "SiGe", "host": "La", "guest": "Be", "share": 0.3, "nitrogen": 0}, "what": "one periodic stack of amorphous La₀.₇Be₀.₃O₁.₃₅ and SiGe(001), with two interfaces", "formula": "Be15La34Ge44O82Si44", "method": "A stack is periodic, with two abrupt interfaces on SiGe(001), and has no native oxide, interlayer, hydrogen or fixed charge. The insulator has just enough extra anions to take the electrons of the faces' cut bonds. The channel is an unstrained, ordered cell of eight atoms, and not a random alloy. The insulator was melted and quenched between the faces by the learned potential PET-MAD, with every mass set to 25 u, under restraints that keep the channel whole, its back bonds free of anions, the anions apart and the film unpolarised. Then r²SCAN relaxed it for up to about eight steps at one k-point, with the channel's inner planes held, and lined up the two sides by the potentials at their atoms. The insulator's edges are medians over 6 cells of the glass alone, which PET-MAD quenched and r²SCAN relaxed. They are from PBE0 with 1/ε∞ of exact exchange, in one snapshot of PET-MAD's zero-point and 300 K vibrations. The channel's edges are HSE06's at r²SCAN's lattice, with the valence edge raised as spin–orbit coupling raises r²SCAN's. The code is our DFT code, but for the channel's lattice and spin–orbit shift and the glass's ε∞, which are VASP's.", "check_against_measurements": {"summary": "This method failed its check, against internal photoemission from one group on 12 channels and photoemission from seven groups on silicon. Between channels, a change in the insulator's conduction edge over the channel's valence edge was 0.68 eV off (root mean square), where 0.5 was allowed and predicting no change gives 0.70. A change of insulator was 0.69 eV off for electrons, against 0.64, and 0.87 for holes, against 0.92. Without silica, both were about twice as far off as predicting no change. Against internal photoemission, the conduction edges of insulators other than silica lay 0.5 eV too low on silicon, on average, and 0.5 eV too high on germanium. Barriers for holes were 0.7 eV too high on average, and Al₂O₃'s and HfO₂'s on silicon 0.9 to 2.3 eV too high. Nine of the alloy channels weren't compared, SiGe among them. The channel's gap, which the barrier for electrons subtracts, is unchecked, as are the density, the permittivity and the bonds.", "properties": {}}, "caveats": ["The potential feels no long-range field, and it sets where the ions near the interface end up, and so the interface's dipole. Melting eight pairs again in r²SCAN moved their mean barriers by up to 0.7 eV, and the standard errors leave that out.", "A stack has a gap if r²SCAN gives it over 0.3 eV at its one k-point. The others are averaged in, and the mean is unsound if they are the majority.", "By our own rule, a cell is partly crystallised if its cations' strongest Bragg peak is over half a perfect crystal's. Glassy ones have 0.15 to 0.4 of it, and some lie between.", "The hybrid's gaps of these glasses can miss those of real films by about 2 eV either way. Silica's is 9.9 eV against a measured 8.9 (Afanas'ev and Stesmans, 2000)."], "this_stack": {"electron_barrier_ev": 2.673, "hole_barrier_ev": 2.121, "r2scan_gap_at_one_k_point_ev": 0.397}, "mean_of_all_stacks": {"electron_barrier_ev": 2.443, "hole_barrier_ev": 2.351, "percent_with_a_gap": 100.0}, "partly_crystallised": false, "strongest_bragg_peak_of_the_cations": 0.2, "mean_atom_of_the_channel_faces": {"bonds_to_insulator_anions": 2.0, "bonds_to_insulator_cations": 0.0, "bonds_along_the_face": 0.0, "share_with_under_four_bonds": 0.062}, "largest_force_left_ev_angstrom": 0.469, "quench_ps": 13.8, "structure_from_learned_potential": {"lattice_angstrom": [[11.106, 0.0, 0.0], [0.0, 11.106, 0.0], [0.0, 0.0, 31.749]], "sites_fractional": [["Si", 0.0222, 0.0112, 0.4332], ["Ge", 0.2297, 0.2415, 0.4316], ["Si", 0.0182, 0.5188, 0.4419], ["Ge", 0.2329, 0.7303, 0.4423], ["Si", 0.5144, 0.0336, 0.4433], ["Ge", 0.7464, 0.2281, 0.4338], ["Si", 0.5234, 0.5132, 0.4391], ["Ge", 0.7255, 0.7385, 0.4371], ["Si", 0.1119, 0.384, 0.3931], ["Ge", 0.3849, 0.1293, 0.3931], ["Si", 0.124, 0.866, 0.3938], ["Ge", 0.3814, 0.6216, 0.3969], ["Si", 0.6286, 0.3778, 0.3947], ["Ge", 0.8803, 0.1137, 0.3904], ["Si", 0.6087, 0.8829, 0.3973], ["Ge", 0.8798, 0.626, 0.3968], ["Si", 0.0006, 0.2501, 0.3494], ["Ge", 0.2499, 0.999, 0.351], ["Si", 0.001, 0.7472, 0.3504], ["Ge", 0.2479, 0.5022, 0.3511], ["Si", 0.5068, 0.2547, 0.3501], ["Ge", 0.7412, 0.994, 0.3501], ["Si", 0.499, 0.7516, 0.3517], ["Ge", 0.7517, 0.5024, 0.3509], ["Si", 0.1223, 0.125, 0.3061], ["Ge", 0.3778, 0.375, 0.3061], ["Si", 0.1223, 0.625, 0.3061], ["Ge", 0.3778, 0.875, 0.3061], ["Si", 0.6223, 0.125, 0.3061], ["Ge", 0.8778, 0.375, 0.3061], ["Si", 0.6223, 0.625, 0.3061], ["Ge", 0.8778, 0.875, 0.3061], ["Si", 0.0027, 0.0, 0.2624], ["Ge", 0.2472, 0.25, 0.2624], ["Si", 0.0027, 0.5, 0.2624], ["Ge", 0.2472, 0.75, 0.2624], ["Si", 0.5027, 0.0, 0.2624], ["Ge", 0.7472, 0.25, 0.2624], ["Si", 0.5027, 0.5, 0.2624], ["Ge", 0.7472, 0.75, 0.2624], ["Si", 0.1223, 0.375, 0.2186], ["Ge", 0.3778, 0.125, 0.2186], ["Si", 0.1223, 0.875, 0.2186], ["Ge", 0.3778, 0.625, 0.2186], ["Si", 0.6223, 0.375, 0.2186], ["Ge", 0.8778, 0.125, 0.2186], ["Si", 0.6223, 0.875, 0.2186], ["Ge", 0.8778, 0.625, 0.2186], ["Si", 0.0027, 0.25, 0.1749], ["Ge", 0.2472, 0.0, 0.1749], ["Si", 0.0027, 0.75, 0.1749], ["Ge", 0.2472, 0.5, 0.1749], ["Si", 0.5027, 0.25, 0.1749], ["Ge", 0.7472, 0.0, 0.1749], ["Si", 0.5027, 0.75, 0.1749], ["Ge", 0.7472, 0.5, 0.1749], ["Si", 0.1223, 0.125, 0.1312], ["Ge", 0.3778, 0.375, 0.1312], ["Si", 0.1223, 0.625, 0.1312], ["Ge", 0.3778, 0.875, 0.1312], ["Si", 0.6223, 0.125, 0.1312], ["Ge", 0.8778, 0.375, 0.1312], ["Si", 0.6223, 0.625, 0.1312], ["Ge", 0.8778, 0.875, 0.1312], ["Si", 0.0102, 0.9927, 0.0866], ["Ge", 0.2565, 0.2418, 0.0856], ["Si", 0.0042, 0.5011, 0.0888], ["Ge", 0.2559, 0.7423, 0.0874], ["Si", 0.5044, 0.9985, 0.0874], ["Ge", 0.7526, 0.2416, 0.0887], ["Si", 0.5089, 0.4954, 0.0879], ["Ge", 0.7484, 0.7498, 0.0856], ["Si", 0.1271, 0.3756, 0.0471], ["Ge", 0.3832, 0.1096, 0.0396], ["Si", 0.1368, 0.8688, 0.0438], ["Ge", 0.3944, 0.6253, 0.0421], ["Si", 0.6043, 0.3451, 0.0488], ["Ge", 0.8897, 0.1206, 0.0437], ["Si", 0.6198, 0.8767, 0.042], ["Ge", 0.8844, 0.6245, 0.0435], ["Si", 0.9902, 0.2733, 0.0036], ["Ge", 0.2596, 0.9761, 0.9919], ["Si", 0.0361, 0.7281, 0.0009], ["Ge", 0.2415, 0.513, 0.003], ["Si", 0.5018, 0.1743, 0.9782], ["Ge", 0.738, 0.0193, 0.9998], ["Si", 0.488, 0.771, 0.9945], ["Ge", 0.7538, 0.4618, 0.0155], ["O", 0.4368, 0.5053, 0.8543], ["Be", 0.4666, 0.0385, 0.6718], ["La", 0.2347, 0.0182, 0.5058], ["O", 0.6683, 0.7927, 0.7855], ["O", 0.1385, 0.7731, 0.8969], ["O", 0.2313, 0.0937, 0.5662], ["O", 0.8088, 0.2489, 0.4841], ["La", 0.7896, 0.6825, 0.9303], ["O", 0.2684, 0.6181, 0.5563], ["O", 0.8302, 0.2353, 0.6864], ["O", 0.734, 0.3702, 0.7434], ["O", 0.7176, 0.8003, 0.877], ["O", 0.8734, 0.3609, 0.9939], ["O", 0.427, 0.1638, 0.6925], ["O", 0.7667, 0.7006, 0.658], ["O", 0.3585, 0.9909, 0.6392], ["La", 0.622, 0.2034, 0.7158], ["La", 0.2556, 0.2424, 0.9371], ["O", 0.7037, 0.4998, 0.9642], ["Be", 0.6851, 0.173, 0.8702], ["O", 0.1232, 0.6147, 0.4597], ["La", 0.5128, 0.9306, 0.7838], ["La", 0.8503, 0.9389, 0.5345], ["O", 0.4495, 0.8482, 0.8542], ["O", 0.2227, 0.3495, 0.7663], ["O", 0.5788, 0.352, 0.6628], ["O", 0.9661, 0.4663, 0.485], ["Be", 0.7898, 0.4507, 0.5557], ["O", 0.0476, 0.2434, 0.9585], ["Be", 0.2777, 0.8841, 0.6513], ["O", 0.6136, 0.6231, 0.4554], ["O", 0.9473, 0.9278, 0.8937], ["O", 0.4926, 0.3926, 0.7442], ["O", 0.9664, 0.3078, 0.7519], ["La", 0.1158, 0.236, 0.8209], ["Be", 0.4613, 0.8378, 0.6821], ["O", 0.5415, 0.8019, 0.645], ["O", 0.6015, 0.608, 0.607], ["La", 0.283, 0.1556, 0.7404], ["O", 0.9845, 0.8062, 0.5647], ["O", 0.1608, 0.5996, 0.7303], ["O", 0.9552, 0.1054, 0.5723], ["La", 0.8303, 0.3583, 0.9161], ["O", 0.7357, 0.2312, 0.8239], ["O", 0.8515, 0.5641, 0.5717], ["O", 0.108, 0.4097, 0.5576], ["La", 0.4026, 0.6407, 0.6241], ["O", 0.3167, 0.775, 0.7802], ["O", 0.1305, 0.6237, 0.9851], ["La", 0.9269, 0.8205, 0.6383], ["O", 0.5315, 0.1501, 0.7826], ["O", 0.4435, 0.0954, 0.94], ["O", 0.736, 0.0381, 0.768], ["O", 0.5896, 0.0746, 0.6451], ["La", 0.1473, 0.8121, 0.7275], ["O", 0.2341, 0.2505, 0.4876], ["Be", 0.8548, 0.3478, 0.7175], ["O", 0.7121, 0.8271, 0.5867], ["O", 0.1304, 0.5917, 0.8247], ["La", 0.0379, 0.6135, 0.5425], ["O", 0.6955, 0.5386, 0.8846], ["La", 0.3024, 0.4154, 0.5286], ["La", 0.6477, 0.6605, 0.5376], ["Be", 0.6701, 0.1156, 0.8033], ["O", 0.2549, 0.0726, 0.8116], ["O", 0.192, 0.2481, 0.6691], ["O", 0.051, 0.8145, 0.8015], ["La", 0.5892, 0.6654, 0.8392], ["La", 0.6173, 0.2671, 0.5257], ["O", 0.6422, 0.511, 0.7945], ["La", 0.5564, 0.9349, 0.9056], ["O", 0.9477, 0.0926, 0.8159], ["O", 0.4451, 0.3201, 0.5658], ["O", 0.9999, 0.9799, 0.4821], ["O", 0.3828, 0.8632, 0.9788], ["Be", 0.87, 0.1819, 0.844], ["O", 0.4582, 0.4443, 0.4771], ["Be", 0.504, 0.4509, 0.695], ["La", 0.2276, 0.8736, 0.8384], ["La", 0.7783, 0.6889, 0.7325], ["O", 0.9409, 0.5364, 0.9134], ["O", 0.6142, 0.2893, 0.8905], ["O", 0.769, 0.9583, 0.9493], ["La", 0.7849, 0.149, 0.6196], ["O", 0.1318, 0.1095, 0.4371], ["La", 0.5256, 0.3361, 0.8193], ["Be", 0.6216, 0.4646, 0.7471], ["O", 0.1266, 0.0325, 0.7239], ["Be", 0.0311, 0.8379, 0.916], ["O", 0.8161, 0.1347, 0.8915], ["O", 0.8967, 0.4764, 0.6956], ["Be", 0.0284, 0.6752, 0.8059], ["O", 0.4426, 0.0062, 0.4859], ["O", 0.9344, 0.8219, 0.7147], ["O", 0.4839, 0.9442, 0.7114], ["La", 0.1359, 0.5601, 0.8976], ["O", 0.3336, 0.7798, 0.6773], ["O", 0.4572, 0.3095, 0.9682], ["La", 0.5206, 0.4653, 0.9235], ["O", 0.678, 0.0795, 0.5567], ["O", 0.7679, 0.7869, 0.488], ["Be", 0.8526, 0.0129, 0.9132], ["Be", 0.331, 0.7246, 0.5335], ["O", 0.9175, 0.0208, 0.6548], ["O", 0.61, 0.553, 0.7072], ["La", 0.5297, 0.9518, 0.5871], ["La", 0.9246, 0.0792, 0.7311], ["O", 0.2161, 0.3209, 0.8775], ["La", 0.8466, 0.4327, 0.8029], ["O", 0.6212, 0.132, 0.4544], ["O", 0.9775, 0.7868, 0.9593], ["O", 0.559, 0.7219, 0.9533], ["La", 0.984, 0.2717, 0.5285], ["O", 0.1414, 0.8745, 0.6469], ["O", 0.8989, 0.6348, 0.7952], ["O", 0.6797, 0.4607, 0.5274], ["O", 0.4488, 0.7676, 0.5536], ["O", 0.3799, 0.4753, 0.6679], ["La", 0.8502, 0.8981, 0.8242], ["La", 0.1204, 0.081, 0.6279], ["La", 0.2959, 0.5568, 0.7802], ["La", 0.1011, 0.4163, 0.7047], ["O", 0.9401, 0.3108, 0.8544], ["O", 0.8084, 0.325, 0.5757], ["O", 0.2757, 0.4628, 0.951], ["O", 0.2646, 0.7876, 0.4941], ["La", 0.7387, 0.4867, 0.6454], ["Be", 0.6598, 0.7394, 0.6271], ["O", 0.6454, 0.1468, 0.9833], ["La", 0.3895, 0.2851, 0.6359], ["O", 0.6321, 0.0466, 0.8487]]}, "structure_after_r2scan": {"lattice_angstrom": [[11.106, 0.0, 0.0], [0.0, 11.106, 0.0], [0.0, 0.0, 31.749]], "sites_fractional": [["Si", 0.0214, 0.013, 0.4315], ["Ge", 0.2248, 0.242, 0.4307], ["Si", 0.0162, 0.5214, 0.4394], ["Ge", 0.2314, 0.732, 0.44], ["Si", 0.5117, 0.0355, 0.4413], ["Ge", 0.7443, 0.229, 0.4319], ["Si", 0.5225, 0.5138, 0.4375], ["Ge", 0.7238, 0.7398, 0.4354], ["Si", 0.1105, 0.3838, 0.3921], ["Ge", 0.3825, 0.1335, 0.3924], ["Si", 0.1217, 0.8659, 0.3926], ["Ge", 0.3797, 0.6225, 0.3958], ["Si", 0.6281, 0.3782, 0.3938], ["Ge", 0.8781, 0.1151, 0.3894], ["Si", 0.6073, 0.8823, 0.3965], ["Ge", 0.8771, 0.6287, 0.3956], ["Si", 0.9995, 0.2497, 0.3487], ["Ge", 0.2496, 0.9992, 0.3507], ["Si", 0.9999, 0.7471, 0.3492], ["Ge", 0.2474, 0.5017, 0.3503], ["Si", 0.5066, 0.2553, 0.3492], ["Ge", 0.7402, 0.9928, 0.3494], ["Si", 0.4983, 0.7513, 0.3507], ["Ge", 0.7514, 0.5017, 0.35], ["Si", 0.1223, 0.125, 0.3061], ["Ge", 0.3778, 0.375, 0.3061], ["Si", 0.1223, 0.625, 0.3061], ["Ge", 0.3778, 0.875, 0.3061], ["Si", 0.6223, 0.125, 0.3061], ["Ge", 0.8778, 0.375, 0.3061], ["Si", 0.6223, 0.625, 0.3061], ["Ge", 0.8778, 0.875, 0.3061], ["Si", 0.0027, 0.0, 0.2624], ["Ge", 0.2472, 0.25, 0.2624], ["Si", 0.0027, 0.5, 0.2624], ["Ge", 0.2472, 0.75, 0.2624], ["Si", 0.5027, 0.0, 0.2624], ["Ge", 0.7472, 0.25, 0.2624], ["Si", 0.5027, 0.5, 0.2624], ["Ge", 0.7472, 0.75, 0.2624], ["Si", 0.1223, 0.375, 0.2186], ["Ge", 0.3778, 0.125, 0.2186], ["Si", 0.1223, 0.875, 0.2186], ["Ge", 0.3778, 0.625, 0.2186], ["Si", 0.6223, 0.375, 0.2186], ["Ge", 0.8778, 0.125, 0.2186], ["Si", 0.6223, 0.875, 0.2186], ["Ge", 0.8778, 0.625, 0.2186], ["Si", 0.0027, 0.25, 0.1749], ["Ge", 0.2472, 0.0, 0.1749], ["Si", 0.0027, 0.75, 0.1749], ["Ge", 0.2472, 0.5, 0.1749], ["Si", 0.5027, 0.25, 0.1749], ["Ge", 0.7472, 0.0, 0.1749], ["Si", 0.5027, 0.75, 0.1749], ["Ge", 0.7472, 0.5, 0.1749], ["Si", 0.1223, 0.125, 0.1312], ["Ge", 0.3778, 0.375, 0.1312], ["Si", 0.1223, 0.625, 0.1312], ["Ge", 0.3778, 0.875, 0.1312], ["Si", 0.6223, 0.125, 0.1312], ["Ge", 0.8778, 0.375, 0.1312], ["Si", 0.6223, 0.625, 0.1312], ["Ge", 0.8778, 0.875, 0.1312], ["Si", 0.0057, 0.9951, 0.0866], ["Ge", 0.2493, 0.2508, 0.0856], ["Si", 0.9997, 0.5034, 0.0884], ["Ge", 0.2513, 0.7455, 0.0874], ["Si", 0.5017, 0.0042, 0.0874], ["Ge", 0.7517, 0.2393, 0.089], ["Si", 0.5003, 0.4993, 0.0877], ["Ge", 0.7453, 0.7513, 0.0858], ["Si", 0.1167, 0.378, 0.0447], ["Ge", 0.4177, 0.1617, 0.0445], ["Si", 0.1279, 0.8693, 0.0441], ["Ge", 0.3862, 0.6277, 0.0408], ["Si", 0.5902, 0.3351, 0.0526], ["Ge", 0.8833, 0.1203, 0.0422], ["Si", 0.6171, 0.8802, 0.0424], ["Ge", 0.8717, 0.6192, 0.0427], ["Si", 0.9769, 0.2739, 0.0017], ["Ge", 0.2643, 0.9898, 0.9972], ["Si", 0.022, 0.7314, 0.0008], ["Ge", 0.23, 0.52, 0.0019], ["Si", 0.4938, 0.1822, 0.973], ["Ge", 0.7276, 0.024, 0.9983], ["Si", 0.4822, 0.778, 0.9965], ["Ge", 0.7387, 0.4538, 0.0131], ["O", 0.4208, 0.5153, 0.8506], ["Be", 0.4591, 0.0375, 0.6708], ["La", 0.2326, 0.0177, 0.5053], ["O", 0.6462, 0.8043, 0.7845], ["O", 0.1224, 0.7819, 0.8988], ["O", 0.2408, 0.09, 0.5657], ["O", 0.8072, 0.249, 0.4817], ["La", 0.7701, 0.6923, 0.9306], ["O", 0.2664, 0.6201, 0.5539], ["O", 0.8166, 0.2224, 0.6859], ["O", 0.7366, 0.3981, 0.7312], ["O", 0.7026, 0.807, 0.8758], ["O", 0.858, 0.3561, 0.9895], ["O", 0.4193, 0.162, 0.6915], ["O", 0.76, 0.6996, 0.6567], ["O", 0.3503, 0.9862, 0.6395], ["La", 0.6132, 0.2108, 0.714], ["La", 0.2412, 0.2542, 0.9359], ["O", 0.6826, 0.5025, 0.9642], ["Be", 0.6662, 0.1818, 0.8677], ["O", 0.1236, 0.6149, 0.4565], ["La", 0.4896, 0.9406, 0.783], ["La", 0.8469, 0.9439, 0.533], ["O", 0.4345, 0.8499, 0.8537], ["O", 0.2205, 0.3508, 0.7675], ["O", 0.5676, 0.355, 0.6587], ["O", 0.9622, 0.4706, 0.4824], ["Be", 0.7847, 0.4536, 0.5536], ["O", 0.04, 0.234, 0.9586], ["Be", 0.2707, 0.8779, 0.6514], ["O", 0.6122, 0.6247, 0.4529], ["O", 0.9343, 0.9388, 0.8937], ["O", 0.4916, 0.3895, 0.7394], ["O", 0.9615, 0.315, 0.7472], ["La", 0.1007, 0.241, 0.8188], ["Be", 0.455, 0.8367, 0.6806], ["O", 0.5369, 0.8035, 0.6435], ["O", 0.5976, 0.6111, 0.6043], ["La", 0.2738, 0.1574, 0.7385], ["O", 0.9804, 0.8098, 0.5626], ["O", 0.1454, 0.6018, 0.7304], ["O", 0.9544, 0.1096, 0.5687], ["La", 0.8058, 0.3718, 0.9108], ["O", 0.7171, 0.2413, 0.8205], ["O", 0.8481, 0.5669, 0.5691], ["O", 0.1042, 0.4153, 0.5553], ["La", 0.3995, 0.6393, 0.6232], ["O", 0.2945, 0.7826, 0.7798], ["O", 0.1187, 0.6304, 0.9841], ["La", 0.9187, 0.8168, 0.6354], ["O", 0.5152, 0.1564, 0.7806], ["O", 0.4282, 0.1022, 0.9376], ["O", 0.7214, 0.0454, 0.7668], ["O", 0.5788, 0.0794, 0.6429], ["La", 0.1328, 0.8133, 0.7265], ["O", 0.2181, 0.252, 0.4865], ["Be", 0.8601, 0.3437, 0.71], ["O", 0.7096, 0.8299, 0.5857], ["O", 0.1042, 0.6003, 0.825], ["La", 0.0338, 0.6165, 0.5406], ["O", 0.6766, 0.5457, 0.8847], ["La", 0.2971, 0.4186, 0.5262], ["La", 0.6462, 0.6647, 0.5359], ["Be", 0.6526, 0.1225, 0.801], ["O", 0.2413, 0.0754, 0.8116], ["O", 0.1878, 0.2423, 0.6649], ["O", 0.0305, 0.8231, 0.8015], ["La", 0.5766, 0.671, 0.8364], ["La", 0.6139, 0.2715, 0.5233], ["O", 0.6321, 0.5168, 0.7893], ["La", 0.5437, 0.9396, 0.903], ["O", 0.9314, 0.1024, 0.8147], ["O", 0.4394, 0.3187, 0.5619], ["O", 0.9993, 0.9876, 0.4806], ["O", 0.3786, 0.8776, 0.9841], ["Be", 0.8527, 0.1942, 0.8411], ["O", 0.4568, 0.444, 0.4751], ["Be", 0.4895, 0.4512, 0.6907], ["La", 0.2083, 0.879, 0.8381], ["La", 0.7495, 0.7081, 0.7308], ["O", 0.9214, 0.5484, 0.9144], ["O", 0.5943, 0.2963, 0.8883], ["O", 0.7534, 0.9671, 0.947], ["La", 0.7782, 0.1505, 0.6169], ["O", 0.1369, 0.1042, 0.4318], ["La", 0.5108, 0.3458, 0.8147], ["Be", 0.6116, 0.4741, 0.7412], ["O", 0.1182, 0.0317, 0.722], ["Be", 0.013, 0.8468, 0.9169], ["O", 0.7982, 0.1449, 0.8887], ["O", 0.9152, 0.4481, 0.6786], ["Be", 0.0048, 0.6847, 0.8047], ["O", 0.4404, 0.0086, 0.484], ["O", 0.9115, 0.8395, 0.7154], ["O", 0.478, 0.9432, 0.7102], ["La", 0.115, 0.5682, 0.8977], ["O", 0.3286, 0.7753, 0.677], ["O", 0.4493, 0.3183, 0.9668], ["La", 0.4999, 0.4763, 0.9207], ["O", 0.6722, 0.0811, 0.5544], ["O", 0.7677, 0.79, 0.4856], ["Be", 0.8383, 0.0249, 0.9114], ["Be", 0.3299, 0.7261, 0.5314], ["O", 0.9123, 0.0172, 0.6493], ["O", 0.5854, 0.5636, 0.7023], ["La", 0.5225, 0.9541, 0.5854], ["La", 0.9112, 0.0673, 0.7265], ["O", 0.1931, 0.3311, 0.8775], ["La", 0.8396, 0.4395, 0.7943], ["O", 0.6197, 0.1326, 0.4517], ["O", 0.9597, 0.7948, 0.9605], ["O", 0.5447, 0.7334, 0.9531], ["La", 0.9806, 0.275, 0.5267], ["O", 0.1343, 0.8673, 0.6465], ["O", 0.8775, 0.6458, 0.7905], ["O", 0.6775, 0.4652, 0.5241], ["O", 0.4475, 0.7707, 0.5508], ["O", 0.3629, 0.47, 0.6646], ["La", 0.8344, 0.9103, 0.8225], ["La", 0.1171, 0.0745, 0.6258], ["La", 0.2737, 0.5628, 0.7826], ["La", 0.1077, 0.4168, 0.6988], ["O", 0.9213, 0.3228, 0.8505], ["O", 0.7981, 0.3276, 0.5737], ["O", 0.2658, 0.473, 0.9496], ["O", 0.2654, 0.7881, 0.4913], ["La", 0.7321, 0.4862, 0.6447], ["Be", 0.6541, 0.7404, 0.625], ["O", 0.6348, 0.1534, 0.9818], ["La", 0.3849, 0.2754, 0.6319], ["O", 0.6152, 0.0554, 0.8469]]}, "definitions": "The barrier for holes is the channel's valence edge less the insulator's, and that for electrons is the insulator's conduction edge less the channel's. By our own rule, the glass's valence edge passes over one filled level for every 20 anions, which in oxides usually puts it 0.2 to 0.7 eV under the highest, and with nitrogen can put it further. Its conduction edge passes over up to as many empty levels that are spread over fewer than ten atoms.", "run_times": ["r²SCAN and HSE06 on the channel's crystal in our DFT code (8 atoms): 40 s on 16 vCPUs (AMD EPYC).", "melt, quench and vibrations of the glass with PET-MAD, 6 runs (101 atoms): 2,463 to 2,629 s each on 4 vCPUs (AMD EPYC).", "r²SCAN relaxation of the glass in our DFT code, 6 runs (101 atoms): 337 to 591 s each on 16 vCPUs (AMD EPYC, Intel Xeon).", "levels of the glass in our DFT code, once with HSE06 and twice with dielectric-dependent PBE0, 6 runs (101 atoms): 236 to 787 s each on 16 vCPUs (AMD EPYC, Intel Xeon).", "melt and quench of the insulator on the channel with PET-MAD, 10 runs (219 atoms): 1,237 to 3,216 s each on 16 vCPUs (AMD EPYC).", "r²SCAN relaxation of the stack in our DFT code, 10 runs (219 atoms): 175 to 739 s each on 16 vCPUs (AMD EPYC, Intel Xeon)."]}